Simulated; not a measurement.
{"material": "amorphous Si₆₁Al₂₄Ca₁₅ oxynitride with 16% N", "family": "silicate glasses and oxynitrides", "design": {"base": "Si", "second": "Ca", "second_percent": 15, "third": "Al", "third_percent": 24, "fourth": null, "fourth_percent": 0, "nitrogen": 16}, "nominal_atomic_percent": {"Al": 9.22, "Ca": 5.77, "N": 9.85, "O": 51.72, "Si": 23.44}, "method": "One cell of this glass, which learned potentials quenched from the melt and DFT then relaxed. One cell's values scatter about the glass's. Springs kept the hot anions from pairing. So fast a quench leaves more disorder than a real glass has, and the composition may really crystallise or unmix. VASP then calculated the cells in r²SCAN+rVV10 at one k-point, without spin. A learned potential proposes how the ions follow a strain or a field, and directions in which it slides are pinned. That can leave one cell's modulus a fifth too high. The moduli are Voigt's averages, an upper bound. Neighbours are counted within 1.32 times the cation's usual distance to its three nearest anions, and their means are over the cations. The mean bond length averages each kind of bond's median. The formation energy is from the elements' crystals and molecules, with no correction. The electrons' responses are plain r²SCAN's. The spectrum is of independent electrons on a finer mesh, with the empty bands raised by HSE06's shift. Tauc's line is fitted where α is 30,000 to 200,000 per cm, and no gap is given where it ends well below the cells' lowest transitions. The index is at 633 nm, from ε∞ in a finite field, with that spectrum's dispersion.", "check_against_measurements": {"summary": "Against measurements on dense films and bulk glasses of oxides and oxynitrides, this method's mean error, and its root-mean-square error in a change, were: density 1% low and 5% (45 cases); Young's modulus 18% low and 21% (29 cases); index 1% high and 3% (34 cases); dielectric constant κ 3% low and 37% (76 cases); Tauc gap 13% low and 23% (31 cases, and 1 with no value). Over amorphous materials of all sorts, they were 1% high and 2% for 50 bond lengths, and 1% high and 13% for 53 coordination numbers. No formation energy or thermal conductivity was compared.", "properties": {"density": {"bar": "met", "least_change_taken_as_resolved": "12%"}, "Young's modulus": {"bar": "missed, with an error in a change of 21% (23% among films), against a bar of 11% and 64% for predicting no change", "least_change_taken_as_resolved": "26%"}, "refractive index": {"bar": "missed, with an error in a change of 4.1% among films, against a bar of 3.5% and 19% for predicting no change", "least_change_taken_as_resolved": "7%"}, "dielectric constant κ": {"bar": "missed, with an error in a change of 37% (45% among films), against a bar of 15% and 90% for predicting no change", "least_change_taken_as_resolved": "57%"}, "Tauc gap": {"bar": "missed, with an error in a change of 23%, against a bar of 9% and 39% for predicting no change", "least_change_taken_as_resolved": "26%"}, "mean bond length": {"bar": "missed, with an error in a change of 2.7% among films, against a bar of 2% and 22% for predicting no change", "least_change_taken_as_resolved": "4%"}, "mean coordination number": {"bar": "missed, with an error in a change of 13% (15% among films), against a bar of 10% and 69% for predicting no change", "least_change_taken_as_resolved": "17%"}}}, "atoms_in_the_cell": {"Al": 10, "Ca": 6, "N": 10, "O": 54, "Si": 24}, "density_g_per_cm3": 2.616, "youngs_modulus_gpa": 88.518, "mean_coordination": 4.25, "mean_bond_length_angstrom": 1.823, "formation_energy_ev_per_atom": -2.762, "static_dielectric_constant": 6.885, "refractive_index": 1.626, "tauc_gap_ev": 5.5, "bulk_modulus_gpa": 59.904, "shear_modulus_gpa": 35.302, "electronic_dielectric_constant": 2.602, "hse06_gap_between_levels_at_gamma_ev": 4.72, "failures": [], "structure_from_the_learned_potential": {"cubic_cell_side_angstrom": 11.197, "positions_angstrom": {"Al": [[4.568, 7.394, 5.302], [6.585, 5.449, 3.773], [3.208, 4.47, 10.667], [7.443, 2.222, 4.981], [9.005, 0.794, 7.077], [10.464, 2.915, 6.037], [9.526, 3.344, 8.994], [7.665, 7.814, 6.729], [11.039, 7.026, 4.134], [2.484, 0.444, 3.582]], "Ca": [[10.581, 1.505, 3.348], [4.611, 9.515, 7.819], [1.027, 9.902, 2.036], [6.059, 2.058, 8.318], [0.695, 2.007, 11.137], [7.475, 2.775, 1.144]], "N": [[6.331, 8.133, 5.495], [8.603, 11.152, 8.68], [3.347, 7.919, 6.539], [5.663, 3.048, 5.01], [10.374, 5.36, 3.527], [1.865, 1.098, 1.977], [0.556, 8.988, 6.181], [8.624, 8.562, 1.518], [10.621, 4.801, 9.155], [0.549, 6.884, 7.434]], "O": [[4.153, 7.668, 3.623], [0.24, 9.091, 8.933], [0.906, 10.949, 4.218], [4.12, 8.759, 1.208], [9.215, 2.496, 4.903], [7.882, 6.217, 7.353], [1.885, 8.484, 11.127], [3.141, 1.311, 4.898], [2.835, 2.281, 7.298], [5.882, 9.489, 3.056], [6.937, 8.954, 7.997], [9.661, 2.064, 10.23], [10.956, 4.835, 0.751], [6.253, 5.944, 9.345], [3.622, 4.548, 6.398], [0.789, 2.384, 5.43], [4.351, 7.493, 10.161], [9.895, 2.31, 7.581], [6.115, 4.22, 2.611], [3.687, 9.898, 9.981], [7.073, 7.074, 3.063], [1.968, 0.775, 9.933], [10.924, 7.075, 10.583], [8.589, 8.826, 10.089], [4.121, 0.951, 0.193], [2.697, 3.148, 0.49], [8.574, 5.663, 1.462], [7.107, 1.686, 10.328], [3.231, 10.123, 3.166], [1.512, 0.204, 6.704], [10.268, 4.704, 6.312], [6.025, 4.311, 7.277], [6.938, 1.842, 3.248], [9.283, 8.63, 7.526], [5.307, 5.711, 4.997], [6.552, 7.048, 0.467], [8.66, 11.089, 0.203], [8.333, 9.257, 4.082], [4.37, 2.238, 2.45], [1.788, 5.45, 10.447], [7.899, 3.929, 8.858], [1.343, 4.33, 7.455], [9.577, 7.002, 5.291], [7.429, 1.286, 6.471], [3.616, 3.991, 9.033], [9.975, 10.726, 2.483], [1.415, 6.856, 4.798], [4.652, 5.18, 0.136], [10.136, 11.173, 6.013], [7.916, 4.897, 4.758], [10.791, 9.551, 0.176], [10.785, 8.401, 3.117], [9.506, 3.176, 2.011], [4.512, 0.562, 8.689]], "Si": [[0.418, 8.507, 10.417], [0.089, 5.3, 7.65], [2.088, 1.586, 6.07], [8.307, 9.5, 8.649], [7.075, 5.156, 8.219], [4.325, 9.016, 2.797], [7.769, 7.081, 1.504], [8.475, 0.891, 10.119], [0.447, 10.615, 5.762], [5.133, 4.344, 5.909], [2.861, 3.843, 7.644], [5.45, 6.375, 10.662], [3.508, 0.389, 9.946], [5.593, 2.808, 3.336], [6.854, 8.59, 3.994], [9.13, 9.547, 0.239], [0.2, 5.514, 10.531], [10.953, 8.384, 7.534], [3.516, 8.634, 10.942], [9.434, 9.295, 2.895], [1.743, 7.638, 6.181], [3.251, 1.834, 1.288], [9.896, 4.742, 2.011], [9.412, 5.42, 4.959]]}}, "structure_relaxed_by_dft": {"cubic_cell_side_angstrom": 11.158, "positions_angstrom": {"Al": [[4.584, 7.352, 5.269], [6.561, 5.411, 3.727], [3.173, 4.494, 10.642], [7.427, 2.21, 4.96], [8.986, 0.792, 7.054], [10.454, 2.904, 6.044], [9.457, 3.333, 8.992], [7.731, 7.757, 6.639], [10.985, 7.0, 4.15], [2.488, 0.458, 3.559]], "Ca": [[10.583, 1.52, 3.34], [4.616, 9.398, 7.843], [1.023, 9.874, 2.039], [5.963, 2.042, 8.216], [0.639, 2.028, 11.114], [7.487, 2.677, 1.119]], "N": [[6.335, 8.067, 5.468], [8.622, 11.087, 8.651], [3.377, 7.858, 6.514], [5.626, 3.015, 4.978], [10.325, 5.34, 3.546], [1.831, 1.105, 1.965], [0.599, 8.946, 6.171], [8.606, 8.539, 1.529], [10.56, 4.787, 9.16], [0.578, 6.835, 7.422]], "O": [[4.178, 7.658, 3.59], [0.312, 9.05, 8.92], [0.924, 10.918, 4.213], [4.148, 8.771, 1.178], [9.206, 2.489, 4.903], [7.881, 6.178, 7.331], [1.855, 8.424, 0.017], [3.167, 1.302, 4.877], [2.919, 2.283, 7.264], [5.898, 9.486, 3.036], [6.95, 8.896, 7.926], [9.561, 2.06, 10.238], [10.948, 4.815, 0.784], [6.182, 5.937, 9.279], [3.577, 4.565, 6.363], [0.821, 2.38, 5.438], [4.348, 7.54, 10.087], [9.856, 2.307, 7.58], [6.104, 4.174, 2.567], [3.507, 9.883, 9.925], [7.059, 7.042, 3.04], [1.92, 0.898, 9.823], [10.838, 7.069, 10.589], [8.556, 8.774, 10.057], [4.063, 0.94, 0.15], [2.669, 3.158, 0.481], [8.559, 5.641, 1.448], [7.013, 1.655, 10.222], [3.236, 10.102, 3.146], [1.547, 0.202, 6.703], [10.227, 4.689, 6.313], [5.983, 4.308, 7.22], [6.929, 1.811, 3.234], [9.306, 8.586, 7.511], [5.266, 5.668, 4.924], [6.55, 7.046, 0.434], [8.543, 11.051, 0.214], [8.32, 9.227, 4.093], [4.352, 2.183, 2.418], [1.772, 5.492, 10.402], [7.833, 3.91, 8.836], [1.31, 4.247, 7.469], [9.487, 6.985, 5.301], [7.409, 1.286, 6.457], [3.609, 4.011, 9.015], [9.943, 10.711, 2.475], [1.409, 6.802, 4.786], [4.592, 5.24, 0.158], [10.126, 11.124, 6.016], [7.865, 4.852, 4.746], [10.739, 9.564, 0.174], [10.762, 8.381, 3.138], [9.483, 3.152, 2.014], [4.478, 0.502, 8.619]], "Si": [[0.406, 8.484, 10.417], [0.085, 5.266, 7.66], [2.129, 1.578, 6.062], [8.301, 9.442, 8.607], [7.028, 5.138, 8.177], [4.341, 9.013, 2.771], [7.757, 7.062, 1.487], [8.396, 0.87, 10.062], [0.476, 10.572, 5.758], [5.084, 4.323, 5.856], [2.857, 3.844, 7.625], [5.422, 6.394, 10.609], [3.436, 0.411, 9.857], [5.57, 2.769, 3.305], [6.841, 8.556, 3.98], [9.072, 9.526, 0.242], [0.181, 5.512, 10.518], [10.968, 8.343, 7.526], [3.472, 8.628, 10.908], [9.413, 9.275, 2.901], [1.773, 7.585, 6.159], [3.214, 1.828, 1.258], [9.867, 4.723, 2.027], [9.355, 5.385, 4.966]]}}, "run_times": ["melt and quench on the learned potential PET-MAD-S 1.6, 6 runs (99 to 104 atoms): 3,558 to 4,304 s each on 4 vCPUs (Intel Xeon).", "r²SCAN+rVV10 relaxation in VASP, 6 runs (99 to 104 atoms): 235 to 474 s each on 16 vCPUs (AMD EPYC, Intel Xeon).", "r²SCAN response to a field in VASP, 4 runs (99 to 104 atoms): 975 to 1,500 s each on 16 vCPUs (AMD EPYC).", "r²SCAN+rVV10 force constants in VASP, 4 runs (99 to 104 atoms): 370 to 482 s each on 16 vCPUs (Intel Xeon).", "r²SCAN+rVV10 elastic constants in VASP, 6 runs (99 to 104 atoms): 640 to 1,042 s each on 16 vCPUs (AMD EPYC, Intel Xeon).", "HSE06 levels in VASP, 4 runs (99 to 104 atoms): 138 to 177 s each on 16 vCPUs (AMD EPYC, Intel Xeon).", "r²SCAN optical spectrum in VASP, 4 runs (99 to 104 atoms): 387 to 557 s each on 16 vCPUs (Intel Xeon).", "r²SCAN response to a field in VASP (again, by damped steps, as the Born charges had missed their sum rule), 2 runs (99 to 102 atoms): 1,573 to 2,002 s each on 16 vCPUs (AMD EPYC)."]}